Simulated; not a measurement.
{"formula": "Ta3CrB8", "space_group": "P6/mmm", "property": "magnetic ground state among collinear orders", "method": {"name": "r²SCAN", "program": "dft", "known_error": "On metals of V to Ni other than oxides and halides in our tests, it told rightly whether a magnet has a net moment or is an antiferromagnet in 82 of 96, made strong magnets' net moments 14% too large on average, and gave moments to 13 of 22 that have no magnetic order. Its competing phases and elements may have used any of our builds. Put on one zero, their energies agreed within 0.13 meV per atom in nine of ten, but about one magnetic run in fifty ended in another state."}, "notes": ["The moments are spins alone, and a site's is that within a sphere whose radius is about 0.4 of its atom's shortest bond.", "The values with spin–orbit coupling rest on a further run, with no atom moved and the spins started along c. All the others leave it out.", "r²SCAN puts the magnetic metals Cr, Fe and Co too low in energy beside many of their compounds, so one that has been made can seem unstable, most of all where that element is among its competing phases.", "Plain r²SCAN's moments in the antiferromagnetic metals that we tested were about right where the measured ones are large, but 1 to 2 μB too high where those are about 2 μB or less. Plain r²SCAN also gives moments, small or large, to many metals that have no magnetic order."], "caution": "Some of these results are doubtful; see the notes after them.", "structure": {"cell": {"a": 3.072, "c": 12.985}, "sites": [["Ta", "1a", 0, 0, 0], ["Ta", "2e", 0, 0, 0.2532], ["Cr", "1b", 0, 0, 0.5], ["B", "4h", "1/3", "2/3", 0.1275], ["B", "4h", "1/3", "2/3", 0.3832]], "relaxed_in": "r²SCAN", "starting_structure": "a calculated one, made by putting other elements into a structure from the Materials Project or the Crystallography Open Database and relaxing it with the learned potential PET-OMat"}, "values": {"magnetic_order": "antiferromagnetic", "kind_of_order_is_decided_in_this_method": false, "net_moment_μB_per_formula_unit": 0.0, "site_moments_μB": {"Cr": [2.42, -2.42]}, "with_spin_orbit": {"sizes_of_spin_moments_μB": {"Cr": 2.4}}, "without_it_on_the_same_k_points": {"sizes_of_spin_moments_μB": {"Cr": 2.4}}, "list_of_orders": [{"order": "parallel spins", "energy_meV_per_magnetic_atom": 0}, {"order": "the ground state's order (spins opposed in none of the Cr–Cr pairs at 3.07 Å, none at 5.32 Å and all at 12.97 Å)", "energy_meV_per_magnetic_atom": 6.1}, {"order": "spins opposed in 1/3 of the Cr–Cr pairs at 3.07 Å, 2/3 at 5.32 Å and none at 12.97 Å", "energy_meV_per_magnetic_atom": 118}, {"order": "spins opposed in 2/3 of the Cr–Cr pairs at 3.07 Å, 2/3 at 5.32 Å and none at 12.97 Å", "energy_meV_per_magnetic_atom": 201}]}, "ground_state": {"method": "r²SCAN", "program": "dft", "energy_above_hull_meV_per_atom": 48}, "notes_on_the_results": {"notes": ["By their coarse meshes of k-points, the list's energies can be several meV off.", "The magnetic order is undecided, since the lowest states are too close to rank with confidence. One of them has a net moment of 2.5 μB per formula unit, and the values are for another. Spins are parallel out to 12.29 Å, and opposed in all of the Cr–Cr pairs at 12.98 Å and in all at 13.34 Å. The spins form alternating (001) layers, 13.0 Å apart.", "This is the lowest state found from seven collinear starts. The list's distances and energies, per Cr, are from rougher runs with fewer k-points, on the structure relaxed from parallel spins. With the two compared states relaxed and with the full k-points, this state lies 0.9 meV per Cr below parallel spins. The list leaves out further states, from +203 up."]}}